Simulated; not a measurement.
{"step": "Al(hfac)* → Al* + hfac*", "abbreviations": {"hfac": "hexafluoroacetylacetonate, C5HO2F6"}, "face": "η₂-CuAl(001)", "about": "Part of a network of reactions for the thermal atomic layer deposition of CuAl on itself. The slab was cut from the crystal at rev-vdW-DF2's lattice (a = 12.064, b = 4.085, c = 6.914 Å), and is 11.3 Å thick, with its lowest 70% of atoms held and Al and Cu outermost. That cell is monoclinic, with β = 124.9°. In rev-vdW-DF2 it had the lowest surface energy of 43 endings of 6 low-index faces that aren't polar, each in its smallest cell, at chemical potentials midway between those of the film's equilibria with its two neighbouring solids. In rev-vdW-DF2's tests of this slab with Cl, CO and an adatom, a finer k-mesh than the energies' moved an energy of adsorption by up to 0.02 eV (1.6%), a wider cell (where the site was the same) by 0.01 eV (1.1%), and more held layers by 0.05 eV (3.6%), where the percentages are of those energies' mean size. The film is taken to be this form of the crystal, though it may grow in another, or be amorphous.", "method": "Plane-wave PAW DFT in our DFT code. rev-vdW-DF2 made the structures and vibrations, from starts that learned potentials proposed, and r²SCAN+rVV10, optB88-vdW and RPBE are single points on those structures. optB88-vdW is close kin to rev-vdW-DF2, so their agreement shows little, and RPBE has no dispersion, so it binds large fragments too weakly. A star marks what is adsorbed. Each fragment is alone in its cell on a clean face, where a film that grows is crowded and rough. Energies are electronic, with no zero-point energy unless they say so. The slab is Al72Cu66, with its lowest 96 atoms held, in a cell of 1.48 nm² by 30 Å, with a dipole correction. Its k-mesh is 2×2 shifted for structures and 3×3 shifted for energies, which are extrapolated from a Gaussian smearing of 0.2 eV. Each energy had a search for lower electronic states. rev-vdW-DF2's also tested for a magnet, and the other methods have spin only where it found one. Wavenumbers are with the slab held still, so by the reduced mass the stretch of a bond to one of its atoms is too low, by up to about half where that atom is much the lighter. Reactants and products are each at their lowest found, and apart, from runs that aren't among those timed here. Atoms count as bonded within 1.22 times the sum of their covalent radii plus 0.1 Å, and hollows of different stacking aren't told apart.", "search": "The learned potential PET-MAD began 64 scans, and refined the lowest, which it also tried at 24 other places. Another learned potential climbed from 32 copies of the lowest tops. DFT tried 2 of the lowest paths, and a lower one may exist. Moves between sites and conformers are taken to be faster than the step. One calculator jumped between all these structures, which is the likely cause of any warning on its trajectory's energy.", "known_errors": ["Against 15 barriers of small molecules on Ru, Rh, Ir and NiAl, derived from measurements (three are those of functionals that match molecular beams, one of them RPBE), the mean absolute error was 0.41 eV (46% of the mean size) in rev-vdW-DF2, 0.50 (55%) in r²SCAN+rVV10, 0.35 (39%) in optB88-vdW and 0.16 (18%) in RPBE. On average rev-vdW-DF2 put the 7 from the gas 0.56 eV (77%) too low, the 5 splittings on the surface 0.29 eV (31%) too low and the 3 recombinations 0.28 eV (22%) too high. In rev-vdW-DF2, 29 differences between them of over 0.2 eV (0.87 on average) were 58% off, and 86% had the right sign. So rev-vdW-DF2 missed our pass mark (0.2 eV and 25%, with differences under 50% off and 85% right in sign). RPBE met it. Trends between faces are barely tested. No measured case had a halogen, a precursor or a large ligand, or was on Mo or a silicide.", "In all 26 whole reactions that were checked against tabulated enthalpies (of metal halides, carbonyls and RuO₄), all four methods put the way from the gaseous precursor to the film too far uphill, by a mean 1.6 to 1.9 eV a molecule (47% to 57% of the mean size). Their spread doesn't show this error, and how it's shared among the steps is unknown.", "A random 162 steps were searched again on PET-MAD alone, about three times as hard and from another seed. In rev-vdW-DF2 its top was over 0.1 eV lower (about 14% of a typical barrier) in 24, and that much higher in 11. Only 10 of the lower ones were converged saddles that lead to the products, and those were at most 0.5 eV lower.", "As a test of the program alone, VASP made r²SCAN+rVV10 single points on the same structures for 1099 steps of smaller fragments without spin. Its barriers differed from our DFT code's by a mean 0.004 eV (0.6% of their mean size), and by at most 0.03."], "outcome": "The top is a saddle that was converged on DFT's forces, with a negative curvature along its mode. DFT relaxations from its two sides gave the structures before and after it. Those could stop at 0.05 eV/Å, so either may be a shelf and no true minimum.", "top_above_the_reactants_eV": {"r²SCAN+rVV10": 1.62, "RPBE": 1.41}, "reaction_energy_eV": {"rev-vdW-DF2": 0.4, "r²SCAN+rVV10": 0.58, "optB88-vdW": 0.32, "RPBE": 0.17, "range": "0.41 eV, 112% of their mean size (0.26 eV without RPBE)", "signs": "agree"}, "rates": {"about": "By transition-state theory, at kT/h over the highest in free energy of the top and the two sides, with no tunnelling, diffusion or count of equivalent paths. Where two fragments meet, a constant is per site, and is to be multiplied by both coverages. The adsorbate's atoms vibrate harmonically on a rigid slab, with imaginary modes and those under 50 cm⁻¹ raised to that, which understates the entropy of what is loosely bound.", "°C": [200, 300, 400], "forward": {"rev-vdW-DF2_zero_point_change_to_the_top_eV": -0.04, "rev-vdW-DF2_prefactor_over_the_top_at_300_°C_per_s": "9.5e+12", "log10_rate_constant_per_s": {"rev-vdW-DF2": [-1.8, 0.8, 2.6], "r²SCAN+rVV10": [-3.9, -0.9, 1.2], "optB88-vdW": [-1.9, 0.8, 2.6], "RPBE": [-1.7, 0.9, 2.7], "range": [2.2, 1.8, 1.5], "range_without_RPBE": [2.1, 1.7, 1.4]}}, "backward": {"rev-vdW-DF2_zero_point_change_to_the_top_eV": -0.02, "rev-vdW-DF2_prefactor_over_the_top_at_300_°C_per_s": "7.4e+12", "log10_rate_constant_per_s": {"rev-vdW-DF2": [2.2, 4.1, 5.4], "r²SCAN+rVV10": [2.1, 4.0, 5.3], "optB88-vdW": [1.4, 3.4, 4.8], "RPBE": [-0.1, 2.2, 3.8], "range": [2.3, 1.9, 1.6], "range_without_RPBE": [0.8, 0.7, 0.6]}}}, "in_rev-vdW-DF2": {"apart": {"Al(hfac)*": "Al to 1 Al and 1 Cu; O to 1 Al (×2); C to 1 Al", "Al*": "Al to 3 Al and 2 Cu", "hfac*": "O to 1 Al (×2); C to 1 Al"}, "along_the_path": {"before": {"eV_against_the_top_on_the_structures_mesh": -1.06, "parting_Al1–O7_Å": 1.9, "bonded": "Al to 3 Al and 2 Cu; O to 1 Al (×2); C to 1 Cu"}, "top": {"eV_against_the_top_on_the_structures_mesh": 0.0, "parting_Al1–O7_Å": 3.64, "bonded": "Al to 2 Al and 1 Cu; O to 1 Al (×2); C to 1 Al and 1 Cu; C to 1 Al"}, "after": {"eV_against_the_top_on_the_structures_mesh": -0.08, "parting_Al1–O7_Å": 4.83, "bonded": "Al to 2 Al and 2 Cu; O to 1 Al (×2); C to 1 Al and 1 Cu; C to 1 Al"}}, "at_the_top": {"bonds_to_the_slab_Å": {"Al1–Cu(s)": [2.43], "Al1–Al(s)": [2.67, 3.13], "O2–Al(s)": [1.77], "C3–Cu(s)": [2.13], "C3–Al(s)": [2.51], "C4–Al(s)": [2.52], "O7–Al(s)": [1.8]}, "own_bonds_Å": {"O2–C3": 1.4, "C3–C4": 1.47, "C4–C6": 1.38, "C6–O7": 1.32, "C6–C8": 1.53, "C8–F9": 1.38, "C8–F10": 1.35, "C8–F11": 1.35, "C3–C12": 1.53, "C12–F13": 1.38, "C12–F14": 1.36, "C12–F15": 1.36}, "bader_charge_e": -1.68, "bader_charges_e": {"Al1": 0.48, "O2": -1.28, "C3": 0.39, "C4": -0.19, "C6": 0.62, "O7": -1.34, "C8": 1.71, "F9": -0.66, "F10": -0.64, "F11": -0.61, "C12": 1.67, "F13": -0.66, "F14": -0.65, "F15": -0.62}, "work_function_eV": {"clean": 4.1, "with_it": 4.75}, "d_band_centre_of_the_bonded_atoms_when_clean_eV": -3.42, "largest_move_of_a_slab_atom_Å": 0.43, "wavenumbers_cm-1": "41i 34 38 41 56 68 80 98 123 140 159 189 209 238 264 292 308 336 360 405 460 480 493 528 548 590 609 621 680 717 763 842 865 944 1007 1020 1060 1073 1107 1145 1162 1222 1359 1527 3086", "structure_Å": "Al1 0.00 0.00 2.16; O2 3.12 2.50 1.86; C3 3.53 3.84 1.94; C4 2.49 4.81 2.33; H5 2.85 5.70 2.83; C6 1.12 4.64 2.32; O7 0.43 3.60 1.87; C8 0.28 5.63 3.12; F9 -0.85 6.03 2.46; F10 0.95 6.76 3.45; F11 -0.15 5.05 4.27; C12 4.72 3.96 2.89; F13 5.80 3.19 2.50; F14 5.18 5.24 3.00; F15 4.42 3.54 4.14; Al(s) 1.33 -0.84 0.00; Cu(s) -0.84 0.70 -0.01; Al(s) -1.50 -1.71 0.02; Al(s) 3.42 2.05 0.18; Cu(s) 4.18 4.49 0.01; Al(s) 2.12 5.93 0.10; Al(s) -0.03 3.11 0.21"}}, "notes": ["Whatever has over nine atoms other than H is in a wider cell than the rest. Each energy is taken against its own cell's clean slab."], "run_times": ["a search for a fragment's poses with the learned potential PET-MAD (153 atoms): 3,391 s on 16 vCPUs (Intel Xeon).", "a search for a step's saddles with the learned potential PET-MAD (153 atoms): 7,649 s on 16 vCPUs (Intel Xeon).", "rev-vdW-DF2 search for a saddle and its ends in our DFT code, with the learned potential PET-MAD choosing the steps, 2 runs (153 atoms): 766 to 4,329 s each on 16 vCPUs (AMD EPYC, Intel Xeon).", "rev-vdW-DF2 relaxation of a slab in our DFT code (138 atoms): 83 s on 16 vCPUs (AMD EPYC).", "rev-vdW-DF2 single point on a slab in our DFT code, with a search for lower electronic states, 3 runs (138 to 153 atoms): 58 to 892 s each on 16 vCPUs (AMD EPYC, Intel Xeon).", "r²SCAN+rVV10 single point on a slab in our DFT code, with a search for lower electronic states, 2 runs (138 to 153 atoms): 311 to 561 s each on 16 vCPUs (AMD EPYC, Intel Xeon).", "optB88-vdW single point on a slab in our DFT code, with a search for lower electronic states, 2 runs (138 to 153 atoms): 165 to 238 s each on 16 vCPUs (AMD EPYC, Intel Xeon).", "RPBE single point on a slab in our DFT code, with a search for lower electronic states, 2 runs (138 to 153 atoms): 166 to 177 s each on 16 vCPUs (AMD EPYC, Intel Xeon).", "searches for saddles and their ends with a learned potential, and not DFT (153 atoms): 35 s on one shared H100.", "rev-vdW-DF2 force constants of an adsorbate by finite differences in our DFT code, 3 runs (153 atoms): 1,010 to 3,615 s each on 16 vCPUs (AMD EPYC, Intel Xeon)."]}